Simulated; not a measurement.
{"formula": "SrPdAl", "space_group": "P4/nmm", "property": "plasma frequency and Fermi velocity", "method": {"name": "r²SCAN", "program": "The DFT code and BoltzTraP2 26.3.1", "known_error": "In our tests on 28 metals, its plasma frequencies missed the measured ones by 13% in the median and were mostly too high, most of all in the magnets Fe and FeSn, at 1.7 and 2.6 times the measured."}, "notes": ["BoltzTraP2 interpolated the bands from 354 irreducible k-points. The sums over the Fermi surface are at 300 K, without spin–orbit coupling. The plasma frequency is Drude's, unscreened. All electrons are taken to have one mean free path λ, which isn't calculated. Correlations that make electrons heavier are left out."], "caution": "The crystal's structure or ground state is in some doubt; see the notes after the results.", "structure": {"origin_choice": 2, "cell": {"a": 4.349, "c": 7.734}, "sites": [["Sr", "2c", 0.25, 0.25, 0.3343], ["Pd", "2c", 0.25, 0.25, 0.8263], ["Al", "2a", 0.75, 0.25, 0]], "relaxed_in": "r²SCAN", "starting_structure": "a calculated one from the Alexandria database"}, "values": {"plasma_frequency_eV": 5.13, "rms_fermi_velocity_1e5_m_per_s": 6.32, "resistivity_times_mean_free_path_1e-16_ohm_m2": 12.8, "lowest_plasma_frequency_eV": 2.59, "highest_plasma_frequency_eV": 6.01, "resistivity_times_mean_free_path_along_best_axis_1e-16_ohm_m2": 9.58, "resistivity_times_mean_free_path_along_worst_axis_1e-16_ohm_m2": 39.7}, "ground_state": {"method": "r²SCAN", "program": "dft", "energy_above_hull_meV_per_atom": 28, "magnetic_order": "none"}, "notes_on_the_results": {"notes": ["The plasma frequency is 6.01 eV in the ab plane and 2.59 along c, with a root mean square of 5.13. On their own k-mesh, these sums have 0.61 states per eV and atom at the Fermi level.", "The resistivity times λ is 9.58 × 10⁻¹⁶ Ω m² in the ab plane and 39.7 along c, with a harmonic mean of 12.8.", "The remaining notes are on the crystal's structure and ground state.", "Another structure of this formula, one built by analogy with a form of CaPdAl, in space group Pbcm, lies 15 meV per atom below the crystal."]}, "run_times": {"this_property": ["r²SCAN single point with band energies, 2 runs (6 atoms, 294 k-points): 9 s (bands at 60 k-points) and 10 s (bands at 147 k-points) on 4 vCPUs (AMD EPYC).", "r²SCAN single point with band energies, 3 runs (6 atoms, 294 k-points): from 7 s (bands at 320 k-points) to 9 s (bands at 354 k-points) on 16 vCPUs (AMD EPYC), summing to 23 s.", "BoltzTraP2, band interpolation and Boltzmann transport, 3 runs (6 atoms, 5 bands): from 6 s (147 irreducible k-points) to 8 s (60 irreducible k-points) on 4 vCPUs (AMD EPYC), summing to 21 s.", "Together these used 8.8 vCPU-minutes."]}}